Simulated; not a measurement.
{"formula": "Ag2In2SiS6", "space_group": "Cc", "property": "electric field gradients and quadrupole couplings", "method": {"name": "r²SCAN", "program": "dft", "known_error": "In our tests on 74 crystals, 83 quadrupole couplings of various elements lay typically 10% from the measured ones, and within 25% four times in five, though small ones can be far off."}, "notes": ["The gradients are for atoms at rest. Vzz is the tensor's principal value of largest size. A coupling is the size of eQVzz/h, for the isotope's tabulated quadrupole moment Q (Stone, IAEA, INDC(NDS)-0833, 2021). A site's number counts its element's sites in the structure's order.", "Spin–orbit coupling is left out, which can move the gradients at and beside In. In our tests it moved some heavy elements' by next to nothing, and Bi's in Bi₂Se₃ by over half.", "The remaining notes are on the crystal's structure and ground state.", "r²SCAN puts Cu's and Ag's filled d levels too high, so such a compound's gap is typically 0.6 to 1.1 eV too narrow, and can close."], "caution": "Some of these results are doubtful; see the notes after them.", "structure": {"cell": {"a": 12.253, "b": 7.205, "c": 12.228, "beta": 109.37}, "sites": [["Ag", "4a", 0, 0.0873, 0], ["Ag", "4a", 0.1997, 0.2913, 0.651], ["In", "4a", 0.0191, 0.4052, 0.3023], ["In", "4a", 0.3387, 0.0615, -0.0002], ["Si", "4a", 0.2722, 0.2326, 0.2444], ["S", "4a", 0.0087, 0.2633, 0.4838], ["S", "4a", 0.2022, 0.2563, 0.0613], ["S", "4a", 0.2011, 0.0031, 0.7993], ["S", "4a", 0.223, 0.474, 0.3181], ["S", "4a", 0.393, 0.2292, 0.6156], ["S", "4a", 0.455, 0.2399, 0.2957]], "relaxed_in": "r²SCAN", "starting_structure": "a calculated one from the Materials Project"}, "values": {"sites": {"Ag1": {"Vzz_1e21_V_per_m2": -4.79, "asymmetry": 0.88}, "Ag2": {"Vzz_1e21_V_per_m2": 5.33, "asymmetry": 0.36}, "In1": {"Vzz_1e21_V_per_m2": 6.35, "asymmetry": 0.46, "Vzz_axis": "at 76° to its shortest bond (to S)", "isotope": "115In", "quadrupole_coupling_size_MHz": 119, "highest_NQR_line_MHz": 19.4}, "In2": {"Vzz_1e21_V_per_m2": 4.83, "asymmetry": 0.19, "Vzz_axis": "at 57° to its shortest bond (to S)", "isotope": "115In", "quadrupole_coupling_size_MHz": 90.1, "highest_NQR_line_MHz": 15.0}, "Si": {"Vzz_1e21_V_per_m2": 0.49, "asymmetry": 0.84}, "S1": {"Vzz_1e21_V_per_m2": -9.2, "asymmetry": 0.18, "isotope": "33S", "quadrupole_coupling_size_MHz": 15.4, "highest_NQR_line_MHz": 7.76}, "S2": {"Vzz_1e21_V_per_m2": -9.5, "asymmetry": 0.69, "isotope": "33S", "quadrupole_coupling_size_MHz": 15.9, "highest_NQR_line_MHz": 8.59}, "S3": {"Vzz_1e21_V_per_m2": -9.94, "asymmetry": 0.61, "isotope": "33S", "quadrupole_coupling_size_MHz": 16.7, "highest_NQR_line_MHz": 8.83}, "S4": {"Vzz_1e21_V_per_m2": -9.09, "asymmetry": 0.82, "isotope": "33S", "quadrupole_coupling_size_MHz": 15.3, "highest_NQR_line_MHz": 8.45}, "S5": {"Vzz_1e21_V_per_m2": -6.12, "asymmetry": 0.81, "isotope": "33S", "quadrupole_coupling_size_MHz": 10.3, "highest_NQR_line_MHz": 5.67}, "S6": {"Vzz_1e21_V_per_m2": -9.56, "asymmetry": 0.8, "isotope": "33S", "quadrupole_coupling_size_MHz": 16.0, "highest_NQR_line_MHz": 8.83}}}, "ground_state": {"method": "r²SCAN", "program": "dft", "energy_above_hull_meV_per_atom": 0, "magnetic_order": "none"}, "notes_on_the_results": {"notes": ["By Löwdin's projections, In1's p orbital along the axis of Vzz holds 0.47 electrons, and the two across it 0.51 each on average; In2's p orbital along the axis of Vzz holds 0.47 electrons, and the two across it 0.52 each on average. These counts move charge from anions to cations, so they compare only between sites with like neighbours, and to about 0.03 electron. In our tests an imbalance of under 0.2 electron followed the gradient poorly.", "Where the asymmetry is near 1, Vzz's sign and axis say little."]}, "run_times": {"this_property": ["r²SCAN single point with electric field gradients (22 atoms, 75 k-points): 11 s on 16 vCPUs (AMD EPYC).", "r²SCAN single point (22 atoms, 75 k-points): 22 s on 16 vCPUs (AMD EPYC).", "Together these used 8.8 vCPU-minutes."]}}